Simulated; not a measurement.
{"formula": "Zn2InGa3", "space_group": "C2/m", "property": "plasma frequency and Fermi velocity", "method": {"name": "r²SCAN", "program": "The DFT code and BoltzTraP2 26.3.1", "known_error": "In our tests on 28 metals, its plasma frequencies missed the measured ones by 13% in the median and were mostly too high, most of all in the magnets Fe and FeSn, at 1.7 and 2.6 times the measured."}, "notes": ["BoltzTraP2 interpolated the bands from 1825 irreducible k-points. The sums over the Fermi surface are at 300 K, without spin–orbit coupling. The plasma frequency is Drude's, unscreened. All electrons are taken to have one mean free path λ, which isn't calculated. Correlations that make electrons heavier are left out."], "caution": "The crystal's structure or ground state is in some doubt; see the notes after the results.", "values": {"plasma_frequency_eV": 5.45, "rms_fermi_velocity_1e5_m_per_s": 8.95, "resistivity_times_mean_free_path_1e-16_ohm_m2": 15.6, "lowest_plasma_frequency_eV": 4.79, "highest_plasma_frequency_eV": 6.08, "resistivity_times_mean_free_path_along_best_axis_1e-16_ohm_m2": 13.2, "resistivity_times_mean_free_path_along_worst_axis_1e-16_ohm_m2": 19.2}, "structure": {"cell": {"a": 13.114, "b": 4.201, "c": 9.239, "beta": 112.1}, "sites": [["Zn", "4i", -0.0056, 0, 0.3635], ["Zn", "4i", 0.357, 0, 0.9242], ["In", "4i", 0.3616, 0, 0.4397], ["Ga", "4i", 0.1478, 0, 0.2391], ["Ga", "4i", 0.1617, 0, 0.9227], ["Ga", "4i", 0.502, 0, 0.2077]], "relaxed_in": "r²SCAN", "starting_structure": "a calculated one from the Alexandria database"}, "ground_state": {"method": "r²SCAN", "program": "dft", "energy_above_hull_meV_per_atom": 62, "magnetic_order": "none"}, "notes_on_the_results": {"notes": ["The plasma frequency is 6.08 eV along b, 5.42 at 20° from the normal to the ab plane and 4.79 at 20° from a, with a root mean square of 5.45. On their own k-mesh, these sums have 0.28 states per eV and atom at the Fermi level.", "The resistivity times λ is 13.2 × 10⁻¹⁶ Ω m² along b, 15.7 at 15° from the normal to the ab plane and 19.2 at 15° from a, with a harmonic mean of 15.6.", "The remaining notes are on the crystal's structure and ground state.", "The crystal's relaxation moved far from the starting structure."]}, "run_times": {"this_property": ["r²SCAN single point with band energies, 7 runs (12 atoms, 225 k-points): from 14 s (bands at 104 k-points) to 75 s (bands at 1,825 k-points) on 16 vCPUs (AMD EPYC), summing to 3.7 min.", "BoltzTraP2, band interpolation and Boltzmann transport, 4 runs (12 atoms, 6 bands): from 10 s (104 irreducible k-points) to 21 s (1,825 irreducible k-points) on 4 vCPUs (Intel Xeon), summing to 54 s.", "Together these used 62 vCPU-minutes."]}}